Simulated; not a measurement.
{"formula": "Hf2NiRh", "space_group": "P2_1/m", "property": "optical response and colour of a metal", "method": {"name": "r²SCAN", "program": "dft", "known_error": "In our tests on 21 metals, its reflectance near 633 nm missed the measured one by 4 percentage points in the median, but by 19 to 28 in copper, TiN and AuAl₂, and in an earlier test by 38 in VN."}, "notes": ["The spectrum is that of independent particles, without local fields or spin–orbit coupling. The free electrons' damping isn't calculated, but taken as 0.1 eV. The transitions between bands are smeared by 0.1 eV, and their lifetimes, which would smooth peaks and dips, are left out.", "A reflectance is a flat surface's at normal incidence, and the colour is that of its mirror reflection in daylight. They and ε are means over polarisations. The film is free-standing and has that mean ε, and the sunlight is AM1.5G. The sphere is far smaller than the wavelength, and a value for a range is a mean over photon energy.", "The lowest plasmon is taken as the first energy at which ε₁ rises through zero with an ε₂ under 2, or under 5 if that zero is sharp. The strongest peak of energy loss can lie far higher. Over 8 eV ε₁ often grazes zero, so the plasmon can be many eV wide, and another zero could have counted. Its energy hasn't been tested against measurement."], "structure": {"cell": {"a": 5.202, "b": 4.214, "c": 6.478, "beta": 108.13}, "sites": [["Hf", "2e", 0.2094, 0.25, 0.4306], ["Hf", "2e", 0.2244, 0.25, 0.93], ["Ni", "2e", 0.6746, 0.25, 0.2995], ["Rh", "2e", 0.6793, 0.25, 0.7885]], "relaxed_in": "r²SCAN", "starting_structure": "a guess, made by putting other elements into a known structure and scaling its cell"}, "values": {"unscreened_plasma_energy_of_free_electrons_eV": 3.84, "least_unscreened_plasma_energy_over_polarisations_eV": 3.36, "polarisation_of_plasmon_and_onset": "in the direction in which the crystal conducts best", "lowest_plasmon_eV": 15.06, "interband_onset_eV": null, "reflectance_percent": {"450 nm": 48, "550 nm": 54, "633 nm": 57, "650 nm": 58}, "permittivity_at_633_nm": {"ε1": -1.6, "ε2": 22}, "interband_ε2": {"0.5 eV": 64, "0.75 eV": 53, "1 eV": 40, "1.25 eV": 30, "1.5 eV": 25, "2 eV": 21, "3 eV": 13, "5 eV": 11}, "plasmonic_quality_−ε1/ε2_at_633_nm": 0.07, "colour_CIELAB": {"L*": 79, "a*": 0, "b*": 6, "C*": 6}, "sunlight_absorbed_by_an_opaque_piece_percent": 41, "daylight_through_a_10_nm_film_percent": 23, "width_of_hyperbolic_range_eV": 0.0, "absorption_of_a_small_sphere_in_water_um2_per_um3": {"400 to 700 nm": 15, "700 to 1350 nm": 4.9}, "mean_interband_ε2_from_800_to_2500_nm": 41}, "ground_state": {"method": "r²SCAN", "program": "dft", "energy_above_hull_meV_per_atom": 30, "magnetic_order": "none"}, "notes_on_the_results": {"notes": ["The free electrons' plasma energy is 3.84 eV (4.1 along b, 4.0 along c and 3.4 perpendicular to the bc plane). The plasmon is given for light polarised in the direction in which the crystal conducts best. That polarisation's ε₁ first rises through zero at 1.64 eV, but with an ε₂ of 19 that is too damped to count as a plasmon. The lowest zero that is sharp, or has little loss, is the plasmon at 15.06 eV.", "For light polarised in the direction in which the crystal conducts best, the ε₂ of the transitions between bands is already over 1 at 0.3 eV, the lowest energy that is looked at, so no onset is given. A clear window, in which it stays under 1 just above the plasmon, is looked for only where the plasmon lies under 5 eV.", "At 633 nm, by axis, ε is −8.6 + 21i at 9° from c, 0.85 + 20i along b and 2.9 + 25i nearly perpendicular to the bc plane. Depending on the polarisation, the reflectance runs from 53 to 63%, a contrast of 10 points.", "The absorption of a small sphere of it in water has no strong, clear peak between 0.5 and 5 eV, but rises to 48 μm² per μm³ by 5 eV. The sphere's plasmon needs ε₁ near −3.5 and a small ε₂.", "From 1.14 eV to 3.08 eV, ε₁ is negative for one polarisation and positive for another, and that is the widest of several such stretches. But to count as hyperbolic it has to be larger in size than ε₂ in both, and no such range is 0.05 eV wide. Within that stretch it comes nearest at 1.76 eV, where ε is −8.8 + 27i along c and 9.0 + 27i perpendicular to the bc plane."]}, "run_times": {"this_property": ["r²SCAN single point with independent-particle optics (8 atoms, 420 k-points, 210-point k-mesh for the optics, 169 bands, k·p interpolation between the k-points): 3.2 min on 4 vCPUs (AMD EPYC)."]}}